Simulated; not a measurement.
{"formula": "Y4GeO8", "space_group": "Pnma", "property": "point defect", "of": {"defect": "Ge vacancy"}, "method": {"name": "r²SCAN supercell at one k-point, searched from several starting structures in PBEsol, corrected for its size, and set against HSE06's band edges", "program": "VASP 6.6.1, with our DFT code for the band edges and the permittivity, and pydefect 0.10.1 for the correction"}, "notes": ["Charges from +2 to −4 were calculated, in a supercell of 104 atoms whose images lie 8.9 Å apart. There, at one mean-value k-point, away from Γ, VASP relaxed 59 defect structures with PBEsol, and then, with r²SCAN, the best at each charge that the defect held. A relaxation stops, often at its first step in the second functional, once it is predicted to gain under 4 meV more in the first or 8 meV in the second, and that gain is counted. One that runs out of steps may have up to 50 meV left. The size correction (after Kumagai and Oba) uses a static permittivity of 11.3 to 15.3 by axis.", "The remaining notes are on the crystal's structure and ground state.", "The gap in r²SCAN is typically 20 to 30% too narrow, by our tests."], "caution": "Some of these results are doubtful; see the notes after them.", "values": {"host_band_gap_eV": 5.0, "stable_charges": [2, 1, 0, -2, -3, -4], "transition_levels": [{"charges": "+2/+1", "above_valence_band_eV": 0.54, "below_conduction_band_eV": 4.46}, {"charges": "+1/0", "above_valence_band_eV": 0.81, "below_conduction_band_eV": 4.2}, {"charges": "0/-2", "above_valence_band_eV": 1.59, "below_conduction_band_eV": 3.41}, {"charges": "-2/-3", "above_valence_band_eV": 2.34, "below_conduction_band_eV": 2.66}, {"charges": "-3/-4", "above_valence_band_eV": 2.37, "below_conduction_band_eV": 2.63}], "formation_energy_with_fermi_level_at_valence_band_top_eV": {"+2": 3.07, "+1": 3.61, "0": 4.42, "-1": 6.25, "-2": 7.59, "-3": 9.94, "-4": 12.31}, "formation_energy_with_fermi_level_in_mid_gap_eV": 2.3, "growth_for_these_energies": {"favours_the_defect": "most", "chemical_potentials_from_elements_at_0_K_eV": {"Ge": -3.88}, "in_equilibrium_with": ["O₂ gas at 1000 K and 1 bar", "solid Y₂O₃ from the Materials Project"]}, "opposite_growth": {"chemical_potentials_from_elements_at_0_K_eV": {"Ge": 0.0}, "in_equilibrium_with": ["elemental Ge"], "adds_to_formation_energy_eV": 3.88}, "unpaired_electrons": {"+2": 0, "+1": 1, "0": 0, "-2": 0, "-3": 1, "-4": 0}, "capture_of_a_carrier": {"charge_before": -3, "captures": "electron", "zero_phonon_line_eV": 2.63, "relaxation_energy_eV": 1.04, "mean_phonon_energy_meV": 53, "huang_rhys_factor": null, "classical_barrier_to_nonradiative_capture_eV": 0.6, "emission_peak_if_radiative_eV": 1.59, "emission_width_at_300_K_eV": 0.63}}, "structure": {"cell": {"a": 18.201, "b": 7.098, "c": 5.438}, "sites": [["Y", "4c", 0.0202, 0.25, 0.0251], ["Y", "4c", 0.2157, 0.25, 0.0289], ["Y", "8d", 0.0975, 0.0067, 0.531], ["Ge", "4c", 0.3205, 0.25, 0.491], ["O", "4c", 0.1215, 0.25, 0.2767], ["O", "4c", 0.1214, 0.25, 0.7764], ["O", "4c", 0.3356, 0.25, 0.8132], ["O", "4c", 0.4016, 0.25, 0.3114], ["O", "8d", 0.0095, 0.5258, 0.2575], ["O", "8d", 0.2261, 0.5557, 0.8645]], "relaxed_in": "r²SCAN", "starting_structure": "a guess, made by putting other elements into another crystal's structure, and relaxing or resizing it with learned potentials"}, "ground_state": {"method": "r²SCAN", "program": "our DFT code", "energy_above_hull_meV_per_atom": 0, "magnetic_order": "none"}, "notes_on_the_results": {"notes": ["Aligned by the mean electrostatic potential, HSE06's valence-band top lies 0.72 eV below r²SCAN's, and its conduction-band bottom 0.29 eV above r²SCAN's, whose gap is 3.99 eV with the supercell's settings. Unless it is said below, a deep level stays put while those edges move, so its depth changes by that edge's shift.", "The level (0/−2) takes more than one electron at once (negative U), and there the charge −1 lies 0.25 eV higher.", "At a charge of −4, its 4 nearest O (at first 1.77 Å away) move by 0.3 to 0.7 Å outwards. At a charge of −3, with one unpaired electron and 87% of the atoms' spin on two O, one O atom nearby moves 1.3 Å away from the site, and then has 1 Ge at 1.98 Å and 3 Y at 2.34 to 2.64 Å, while one other O atom moves 0.7 Å away from the site. At a charge of −2, one O atom nearby moves 1.3 Å away from the site, and then has 1 Ge at 1.97 Å and 3 Y at 2.30 to 2.66 Å, while one other O atom moves 1.1 Å, and two O have formed a bond of 1.50 Å. At a charge of 0, one O atom nearby moves 1.6 Å, into the empty site, and then has 2 O at 1.46 Å. At a charge of +1, with one unpaired electron and 67% of the atoms' spin on two O, one O atom nearby moves 1.5 Å, into the empty site, and then has 2 O at 1.43 Å.", "At a charge of −3 the defect can capture an electron from the conduction-band bottom, which frees 2.63 eV. The atoms then move, by 5.3 amu^½ Å in mass-weighted distance, and give 1.04 eV to phonons, so the emission peaks at 1.59 eV. Of that relaxation, 0.13 eV is the correction for the cell's size, mostly for the ions' polarisation beyond it. The motion and its forces are only those within the cell. By the forces that set off that motion, the phonons' mean energy is 53 meV, and so the Huang–Rhys factor is 20. That makes the band 0.56 eV wide at half its height in the cold, and 0.63 eV at 300 K. The two states' parabolas cross 0.60 eV up, which is the classical barrier to capture without light. Any error in HSE06's gap passes into these energies. Stiff modes rule the phonons' mean energy, and far softer ones the atoms' motion, so that Huang–Rhys factor can't be trusted. The electron is taken from its band's edge, though by this method it first traps itself in this crystal, by 0.99 eV, which would lower the zero-phonon line by as much. In our tests in GaN, this method's emission peaks were 0.15 to 0.9 eV too low.", "At a charge of +2 and 0 at least one starting structure didn't settle, or rearranged the whole cell, and is left out. At a charge of −2 or above, the vacancy's holes can bond the anions around it in many ways. So further starting structures brought those anions together, or moved one towards the empty site. The most promising new structures, if any, were also relaxed in r²SCAN, and count where it finds them clearly lower. A still lower one isn't ruled out.", "O₂ is taken as no richer than at 1000 K and 1 bar, and all else is at 0 K. With the Fermi level less than 1.93 eV below the conduction-band bottom its energy is below zero, so it would form until it had pushed the Fermi level back.", "The size correction reaches 2.0 eV, so the energy at a charge of −4 is less sure. The level (+2/+1) lies inside r²SCAN's own valence band, and would leave the gap if it moved with that edge to HSE06's. By this method, the last hole at a charge of +2 and +1 is bound hardly more deeply, if at all, than one that traps itself in the perfect crystal, which gains 0.85 eV with its self-interaction avoided. So it may belong or pass to the host, and those charges may not be stable. The charge −3 is stable by only 0.02 eV, which is within this method's error, so it may not be stable at all. Its structure at a charge of +2 isn't described here, and may differ by bonds that are broken or made. Only the nearest neighbours are listed, so longer bonds may be left out. HSE06 often makes so wide a gap too narrow, by a few tenths of an eV or, in the widest, by over 2 eV, so levels may lie further from one edge or both than is given, and one just inside the true gap may be missed. The edges' error also passes into the formation energies of charged states, and of those with a shallow or localised carrier."], "on_the_method": {"known_error": "This sort of defect wasn't checked systematically, but donors' levels deeper than 0.1 eV were 0.4 eV from measured ones on average, and anion vacancies' 0.6 eV; formation energies were 0.5 eV off for Schottky and Frenkel pairs, nearly all in halides, and a like calculation of neutral oxygen vacancies was 0.8 eV off."}}, "run_times": {"this_property": ["Our DFT code, r²SCAN single point (52 atoms, 16 k-points): 28 s on 4 vCPUs (Intel Xeon).", "Our DFT code, HSE06 single point with band energies (52 atoms, 12 k-points, bands at 1 k-point): 2.0 min on 32 vCPUs (AMD EPYC).", "Our DFT code, r²SCAN single point with band energies (52 atoms, 24 k-points, bands at 4 k-points): 14 s on 16 vCPUs (AMD EPYC).", "Our DFT code, r²SCAN DFPT Γ-point phonons, permittivity and Born charges with their ground state (52 atoms, 16 k-points, further k-points of its own for the field's response): 5.3 min on 16 vCPUs (Intel Xeon).", "pydefect, finite-size charge corrections, 51 runs: 2 to 4 s each on 4 vCPUs, summing to 2.0 min.", "Its runs, timed or not, include those on the perfect crystal, and any on an element, but not those behind its hull of competing phases."]}}